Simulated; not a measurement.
{"formula": "Ir5PdAl6", "space_group": "Cmmm", "property": "orbital make-up of the electronic states", "method": {"name": "r²SCAN, with Löwdin's projections of the states", "program": "our DFT code", "known_error": "In our tests on 61 crystals, our DFT code and VASP agreed within 0.05 eV on a centre and 1 point on a share nine times in ten, but another choice of orbitals often changes a share by 10 to 60% of itself, and typically moves a centre by 0.1 eV, or by 0.3 for an early metal's d and 0.7 for a metal's p."}, "notes": ["Our DFT code projects the states on free atoms' orbitals, made orthogonal by Löwdin's method, and our own script averages over energy, so counts and shares are approximate.", "A shell's centre is the mean energy of the middle 80% of its filled states, over all its element's atoms, and its marks are the means around their 10% and 90% points. Its count includes its share of the bonds, so a formally empty shell has one too.", "Energies are from the Fermi level, and states are counted down to −12 eV, or −17 for Al 3p. A shell may have gaps between its marks, so its centre is a mean and needn't be a level. Weight in a distant band can pull a mark far out, and the centre too.", "Densities of states are of both spins, and are converged to about 5%, except beside narrow peaks and in dips. Those at the Fermi level are averaged over about 0.1 eV, so beside a steep edge they take in its tail.", "The rest of the states lies in shells that aren't named, such as most elements' outer s, or in no orbital, as between the atoms. Most metals' empty p shells aren't projected on, so their neighbours' counts and shares take in part of that weight.", "These states are calculated without spin–orbit coupling, which would split Ir 5d."], "values": {"filled_shells": {"Ir 5d": {"electrons_per_atom": 8.2, "centre_eV": -3.95, "lower_mark_eV": -6.7, "upper_mark_eV": -2.0}, "Pd 4d": {"electrons_per_atom": 9.3, "centre_eV": -4.61, "lower_mark_eV": -6.7, "upper_mark_eV": -2.5}, "Al 3p": {"electrons_per_atom": 2.1, "centre_eV": -5.45, "lower_mark_eV": -9.3, "upper_mark_eV": -2.0}}, "states_at_the_fermi_level_per_eV_per_atom": 0.29, "mean_states_per_eV_per_atom_in_ranges_from_the_fermi_level": {"−1.5 to 0 eV": 0.19, "−0.3 to 0 eV": 0.32, "0 to 0.3 eV": 0.33, "0 to 1.5 eV": 0.39}, "shares_at_the_fermi_level_percent": {"Ir 5d": 51, "Al 3p": 24, "Pd 4d": 11, "the rest": 14}, "states_at_the_fermi_level_per_eV_per_atom_of_its_element": {"Ir 5d": 0.36, "Pd 4d": 0.39, "Al 3p": 0.14}}, "structure": {"cell": {"a": 4.272, "b": 12.819, "c": 5.94}, "sites": [["Ir", "2a", 0, 0, 0], ["Ir", "4i", 0, 0.3338, 0], ["Ir", "4j", 0, 0.3335, 0.5], ["Pd", "2d", 0, 0, 0.5], ["Al", "4l", 0, 0.5, 0.2512], ["Al", "8n", 0, 0.1675, 0.2513]], "relaxed_in": "r²SCAN", "starting_structure": "a calculated one from the Alexandria database"}, "ground_state": {"method": "r²SCAN", "program": "our DFT code", "energy_above_hull_meV_per_atom": 32, "magnetic_order": "none"}, "notes_on_the_results": {"notes": ["Within 1.5 eV of the Fermi level the density of states, per eV and atom and averaged over about 0.1 eV, is highest (0.52) at +0.40 eV. Within 1.5 eV of the Fermi level it is lowest (0.11) at −0.60 eV."]}, "run_times": {"this_property": ["Our DFT code, r²SCAN single point with density of states (12 atoms, 486 k-points, 2,816-point k-mesh for the density of states): 31 s on 16 vCPUs (AMD EPYC)."]}}